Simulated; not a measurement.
{"formula": "MnP2O7", "space_group": "P2_1/c", "property": "surface energy and band edges", "of": {"face": "(0 1 1)", "termination": "3 O, with P at 0.43 Å, O at 0.62 Å, Mn at 0.81 Å, 2 O at 0.91 Å, P at 1.22 Å, PO at 1.39 Å, 3 O at 1.53 Å, PO at 1.68 Å and 2 O at 2.40 Å beneath it as cut"}, "method": {"name": "r²SCAN+U (U = 1.7 eV on Mn) on a slab, with HSE06 for the band edges that are marked so", "program": "dft"}, "notes": ["The cut breaks 2.9 Mn–O (1.87 Å) and 2.9 P–O (1.60 Å) bonds per nm², for the two new faces together.", "With a U, the d or f electrons at a face may have several states, and no other was sought.", "The slab is bare and stoichiometric. A learned potential (PET-OMat) chose its cut and starting positions, from which r²SCAN+U relaxed it, with its middle held.", "The remaining notes are on the crystal's structure and ground state.", "In our tests on oxides, the gap in r²SCAN with a U missed measured ones by 0.5 eV on average, and was about as often too wide as too narrow.", "r²SCAN+U can choose the wrong magnetic order, or give one to a crystal that really has none."], "caution": "Some of these results are doubtful; see the notes after them.", "values": {"surface_energy_J_per_m2": null, "ionisation_energy_eV": null, "electron_affinity_eV": null}, "structure": {"cell": {"a": 4.801, "b": 12.35, "c": 9.007, "beta": 120.79}, "sites": [["Mn", "4e", 0.1236, 0.1491, 0.3416], ["P", "4e", 0.2767, 0.6953, 0.5607], ["P", "4e", 0.3883, 0.0186, 0.6967], ["O", "4e", 0.0218, 0.1878, 0.1184], ["O", "4e", 0.1708, 0.533, 0.2554], ["O", "4e", 0.2066, 0.7391, 0.1808], ["O", "4e", 0.2105, 0.1076, 0.5643], ["O", "4e", 0.3326, 0.5737, 0.6325], ["O", "4e", 0.4153, 0.2307, 0.9336], ["O", "4e", 0.4631, 0.0629, 0.3666]], "relaxed_in": "r²SCAN+U (U = 1.7 eV on Mn)", "starting_structure": "a calculated one from the Materials Project", "slab": {"atoms": 240, "thickness_A": 19.7, "surface_cell": {"a": 9.6, "b": 15.29, "gamma": 107.6}}}, "ground_state": {"method": "r²SCAN+U", "program": "dft", "energy_above_hull_meV_per_atom": 0, "magnetic_order": "antiferromagnetic"}, "notes_on_the_results": {"notes": ["The slab, or the cell that it's set against, may not have kept the crystal's state of spins and orbitals, since the slab has under a quarter of that cell's gap. So its figures are unreliable, and none is given as a value."], "on_the_method": {"known_error": "None applies, since it gives no value."}}, "run_times": {"this_property": ["The learned potential PET-OMat, first guess at the structure, which DFT may not use (80 atoms): 20 s on 4 vCPUs (AMD EPYC).", "The learned potential PET-OMat, screening and relaxations of candidate slabs, 5 runs: from 15 s (at most 96 atoms) to 9.8 min (at most 200 atoms, 4 faces) on 16 vCPUs, summing to 26 min.", "r²SCAN+U relaxation in a fixed cell, 6 runs (spin-polarised, cell with vacuum): from 1.9 min (160 atoms, 4 k-points, 8 steps) to 22 min (160 atoms, 12 k-points, 8 steps) on 16 vCPUs, summing to 50 min.", "r²SCAN+U relaxation in a fixed cell, 2 runs (240 atoms, 12 k-points, spin-polarised, cell with vacuum): 14 min (7 steps) and 19 min (6 steps) on 32 vCPUs (Intel Xeon).", "r²SCAN+U single point, 11 runs (spin-polarised): from 52 s (80 atoms, 18 k-points) to 39 min (240 atoms, 24 k-points, cell with vacuum) on 16 vCPUs, summing to 1.7 h.", "r²SCAN+U single point (240 atoms, 30 k-points, spin-polarised, cell with vacuum): 21 min on 32 vCPUs (Intel Xeon).", "r²SCAN+U single point with band energies (240 atoms, 30 k-points, bands at 14 k-points, spin-polarised, cell with vacuum): 39 min on 32 vCPUs (Intel Xeon).", "r²SCAN+U single point with band energies, 3 runs (spin-polarised): from 16 s (80 atoms, 12 k-points, bands at 1 k-point) to 20 min (240 atoms, 24 k-points, bands at 14 k-points, cell with vacuum) on 16 vCPUs, summing to 33 min.", "HSE06 single point with band energies (80 atoms, 6 k-points, bands at 5 k-points, spin-polarised): 2.5 min on 32 vCPUs (Intel Xeon).", "HSE06 single point, 2 runs (160 atoms, 6 k-points, spin-polarised, cell with vacuum): 33 to 48 min each on 32 vCPUs (Intel Xeon).", "HSE06 single point (80 atoms, 4 k-points, spin-polarised, cell with vacuum): 9.8 min on 16 vCPUs (Intel Xeon).", "Together these used 153 vCPU-hours.", "These runs were for 3 cuts of its faces together."]}}